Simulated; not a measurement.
{"material": "amorphous SiO₂/largely crystalline HfO₂ with an oxide layer of 75% Al and 25% P", "family": "dipole layers between amorphous silica and largely crystalline hafnia", "design": {"dopant": "Al", "codopant": "P", "share": 25}, "added_cations_1e14_per_cm2": {"Al": 5.44, "P": 1.81}, "method": "Learned potentials made this structure. NEP89 quenched the two films, and PET-MAD relaxed them, and then, with every mass set to 25 u, melted the middle of the stack at 5000 K, held it at 3200 K for 4.5 ps, cooled it to 1400 K in 9 ps and then to 100 K, and relaxed it. r²SCAN at 500 eV (PAW, Γ point, dipole correction) then relaxed it for up to 12 steps, towards 0.12 eV/Å. Atoms tagged 0 stayed where the potentials put them, and those tagged 2 moved as one body. The undoped stacks' and crystalline oxides' values were calculated beforehand in the DFT code, with the same PAW files. A threshold shift is the vacuum step of a blank, which is the same stack with a layer of HfO₂, less this stack's. In trials with P alone, no chain of bonds joined the silica to the hafnia in 3 of 16 cells. The shift of such a cell is that of two separate faces with the oxide between them, and not of a bonded gate stack.", "check_against_measurements": "This method missed its check: for six elements, differences between mean shifts were 0.32 V off, where 0.25 was allowed and predicting no change gives 0.44. That supports a large change's direction, and not its size. The other quantities are unchecked. Measured with Al alone, in other stacks: +40 mV for each 10¹⁴/cm² (Suarez-Segovia et al., IEEE Electron Device Letters), and +0.12 V for 0.56 nm of its oxide (Zheng et al., IEEE Transactions on Electron Devices, 2022). No measured shift was compared for P.", "limits": "There is no silicon channel, gate metal or fixed charge, and the layer was put at the interface by hand. The potentials have no explicit long-range electrostatics. PET-MAD's energies favour large dipoles more than r²SCAN's do, so it probably exaggerates differences between layers. The slab's free faces can set its gap. The melt's height is fixed by an assumed volume for each oxide, which the added thickness mostly repeats.", "note": "This is one small glass. Its step scatters from glass to glass by 0.6 to 1.2 V, depending on the layer, so only the mean of many is a prediction. A state's shares are as the DFT code divides it among the atoms, and another division would give other shares.", "zero_of_the_shifts": "The blank only adds HfO₂ to HfO₂, which should shift nothing, yet its vacuum step lies 0.26 ± 0.05 V from that of the stack with no layer, for an unknown cause. So the zero of these shifts is unsure by about that much, and those from the blank were mostly more negative than the measured ones.", "threshold_shift_of_all_cells_V": {"mean": 0.041, "standard_error": 0.094, "cells": 127, "mean_from_the_stack_with_no_layer": 0.302}, "r2SCAN": {"vacuum_step_hafnia_less_silica_eV": 0.286, "slab_gap_eV": 3.81, "highest_filled_state_shares": {"Si": 0.0, "O": 0.95, "Hf": 0.05, "Al": 0.0, "P": 0.0}, "lowest_empty_state_shares": {"Si": 0.07, "O": 0.53, "Hf": 0.36, "Al": 0.04, "P": 0.0}, "threshold_shift_V": -1.902, "largest_force_left_eV_per_angstrom": 0.08, "dopants": {"Al": {"effective_coordination_number": 4.2, "oxygen_bond_angstrom": 1.796, "share_of_its_oxygens_on_Si": 0.28, "share_of_its_oxygens_on_Hf": 0.61}, "P": {"effective_coordination_number": 3.95, "oxygen_bond_angstrom": 1.531, "share_of_its_oxygens_on_Si": 0.0, "share_of_its_oxygens_on_Hf": 0.88}}, "Si_O_Si_bridges": 45, "oxygens_on_one_Si": 6, "O_O_bonds": 0}, "structure_from_the_learned_potentials": {"cell_angstrom": [10.5, 10.5, 29.0], "elements": "Si O Si O O O O O O Si O O O O Si Si O Si O Si O O O O Si O Si Si O O Si O O Si Si Si O O O Si O Si O O O Si Si Si Si O O O O O O O O O O O Si Si O O Si O O Si O O O O Hf O O O O O O O O O O O Hf Hf Hf O Hf O O O O O Hf Hf O O Hf O Hf O O O Hf O O O O Hf Hf O O Hf O O O O Hf Hf O O Hf Hf O O Hf O O Hf O O O Hf Hf O O O Hf O Hf O Hf O Al Al P O Al O Al O O O O Al O O O O P O O O O Al", "tags": "1110101011001010111000011000011000001001101011011110011011100010000111001111212221121112122211122121222212112221222121112112111221111221122122221111111111111111111111", "positions_angstrom": [[6.369, 9.829, 10.94], [10.254, 0.856, 10.276], [2.842, 8.158, 11.912], [9.895, 1.526, 6.314], [6.48, 2.741, 12.625], [2.95, 8.216, 5.592], [2.617, 9.331, 13.125], [3.954, 6.67, 9.017], [8.801, 1.708, 12.356], [9.904, 0.622, 11.847], [7.539, 0.433, 5.546], [5.524, 9.154, 5.517], [1.328, 7.51, 11.968], [8.316, 4.594, 7.958], [8.298, 8.685, 12.824], [4.426, 3.384, 8.84], [3.864, 7.121, 12.529], [7.241, 4.319, 9.167], [1.768, 2.404, 10.664], [0.412, 2.685, 6.857], [1.203, 8.597, 7.504], [1.874, 0.763, 8.482], [1.94, 2.366, 6.441], [7.476, 5.544, 10.245], [8.455, 5.754, 11.527], [10.326, 4.081, 6.292], [7.068, 9.426, 5.987], [8.041, 10.284, 8.587], [0.317, 2.795, 8.486], [5.563, 8.688, 10.128], [1.708, 2.224, 12.289], [9.375, 7.399, 7.538], [2.1, 6.208, 7.086], [9.219, 7.242, 5.92], [4.06, 9.236, 6.247], [2.875, 1.327, 7.292], [0.783, 0.886, 12.634], [3.12, 4.274, 8.512], [8.546, 5.795, 5.595], [8.056, 2.994, 13.031], [6.84, 9.343, 12.424], [1.636, 7.568, 6.314], [8.228, 7.159, 12.319], [5.764, 4.244, 8.487], [7.246, 2.962, 10.129], [6.011, 2.39, 11.078], [8.265, 1.59, 6.423], [4.237, 8.251, 9.287], [0.59, 6.841, 10.657], [4.662, 3.042, 10.434], [7.75, 10.056, 10.129], [0.289, 7.352, 5.387], [3.415, 0.221, 6.248], [9.994, 5.777, 11.083], [3.092, 8.717, 10.408], [9.588, 9.929, 8.251], [8.368, 4.49, 12.513], [5.691, 0.784, 11.013], [9.488, 9.584, 12.194], [7.849, 1.303, 8.001], [10.303, 8.498, 8.301], [2.657, 5.803, 8.561], [1.582, 6.016, 9.721], [7.112, 9.356, 7.619], [8.732, 4.411, 6.414], [4.313, 8.902, 7.798], [8.168, 8.371, 5.386], [0.93, 1.677, 9.489], [3.158, 1.807, 12.818], [10.457, 8.074, 9.84], [4.19, 2.051, 7.937], [7.878, 3.098, 5.921], [2.659, 1.752, 19.481], [9.245, 2.207, 17.912], [6.675, 3.251, 18.409], [8.738, 3.135, 14.566], [0.69, 4.151, 23.613], [1.74, 2.693, 18.011], [4.191, 4.152, 23.613], [0.691, 9.401, 23.614], [9.443, 1.742, 21.604], [4.225, 0.346, 20.003], [0.569, 5.764, 19.799], [7.691, 9.4, 23.613], [6.318, 9.394, 15.072], [4.992, 1.458, 15.934], [9.482, 0.783, 19.172], [4.192, 9.4, 23.613], [2.443, 6.345, 19.204], [5.942, 9.718, 21.794], [5.94, 1.744, 21.604], [9.442, 9.717, 21.793], [10.062, 10.188, 17.515], [2.963, 0.722, 15.41], [1.291, 0.739, 16.564], [2.44, 8.25, 23.184], [4.188, 6.96, 23.551], [4.303, 3.046, 19.761], [9.442, 3.0, 23.186], [6.366, 6.81, 18.1], [4.192, 5.585, 22.083], [7.694, 4.151, 23.614], [7.694, 6.959, 23.554], [4.193, 1.71, 23.56], [9.301, 6.042, 18.843], [2.441, 4.469, 21.795], [6.974, 1.191, 16.087], [0.908, 3.431, 12.983], [9.442, 4.464, 21.791], [5.942, 3.0, 23.187], [9.442, 8.249, 23.185], [7.626, 0.689, 19.892], [0.692, 6.958, 23.558], [4.193, 0.338, 22.088], [2.436, 6.996, 21.6], [4.95, 9.718, 16.478], [0.692, 1.71, 23.559], [0.742, 2.434, 15.707], [4.167, 9.621, 18.29], [7.933, 3.054, 16.763], [2.443, 1.748, 21.605], [4.856, 5.064, 17.268], [9.62, 8.672, 16.191], [2.442, 3.002, 23.188], [0.777, 0.818, 19.987], [6.136, 9.142, 18.879], [5.867, 5.053, 19.092], [5.943, 4.468, 21.795], [5.942, 6.993, 21.602], [5.822, 1.752, 19.513], [0.078, 7.44, 14.797], [4.162, 5.687, 19.922], [2.43, 0.164, 18.088], [7.693, 0.335, 22.086], [0.691, 5.587, 22.084], [2.066, 5.495, 17.384], [7.691, 5.404, 19.913], [7.692, 1.709, 23.556], [0.693, 0.337, 22.087], [7.522, 8.649, 16.8], [7.694, 5.584, 22.084], [9.445, 6.993, 21.602], [5.942, 8.25, 23.184], [2.443, 9.721, 21.796], [1.762, 3.809, 16.647], [1.421, 8.479, 14.294], [4.662, 4.38, 15.946], [8.432, 7.956, 18.943], [3.418, 0.377, 13.74], [5.146, 0.308, 14.133], [1.111, 6.43, 16.025], [3.49, 3.351, 16.024], [3.039, 8.036, 18.545], [0.699, 9.767, 15.281], [5.523, 7.77, 14.609], [4.083, 6.908, 14.267], [0.774, 4.818, 15.431], [5.879, 3.442, 15.68], [8.323, 8.926, 14.44], [4.738, 1.295, 17.86], [7.077, 8.147, 18.243], [2.538, 7.334, 15.102], [10.408, 7.158, 17.272], [8.714, 4.833, 17.364], [4.416, 5.268, 14.757], [0.078, 3.512, 14.495]]}, "structure_after_r2SCAN": {"cell_angstrom": [10.5, 10.5, 29.0], "elements": "Si O Si O O O O O O Si O O O O Si Si O Si O Si O O O O Si O Si Si O O Si O O Si Si Si O O O Si O Si O O O Si Si Si Si O O O O O O O O O O O Si Si O O Si O O Si O O O O Hf O O O O O O O O O O O Hf Hf Hf O Hf O O O O O Hf Hf O O Hf O Hf O O O Hf O O O O Hf Hf O O Hf O O O O Hf Hf O O Hf Hf O O Hf O O Hf O O O Hf Hf O O O Hf O Hf O Hf O Al Al P O Al O Al O O O O Al O O O O P O O O O Al", "tags": "1110101011001010111000011000011000001001101011011110011011100010000111001111212221121112122211122121222212112221222121112112111221111221122122221111111111111111111111", "positions_angstrom": [[6.346, 9.818, 10.914], [10.242, 0.842, 10.24], [2.781, 8.08, 11.85], [9.895, 1.526, 6.314], [6.422, 2.692, 12.583], [2.95, 8.216, 5.592], [2.519, 9.224, 13.046], [3.954, 6.67, 9.017], [8.739, 1.653, 12.265], [9.877, 0.587, 11.805], [7.539, 0.433, 5.546], [5.524, 9.154, 5.517], [1.269, 7.415, 11.939], [8.316, 4.594, 7.958], [8.284, 8.648, 12.769], [4.426, 3.384, 8.84], [3.813, 7.028, 12.409], [7.234, 4.303, 9.16], [1.779, 2.381, 10.634], [0.412, 2.685, 6.857], [1.203, 8.597, 7.504], [1.874, 0.763, 8.482], [1.94, 2.366, 6.441], [7.428, 5.529, 10.225], [8.419, 5.708, 11.498], [10.326, 4.081, 6.292], [7.068, 9.426, 5.987], [8.041, 10.284, 8.587], [0.317, 2.795, 8.486], [5.529, 8.677, 10.123], [1.669, 2.209, 12.256], [9.375, 7.399, 7.538], [2.1, 6.208, 7.086], [9.219, 7.242, 5.92], [4.06, 9.236, 6.247], [2.875, 1.327, 7.292], [0.753, 0.857, 12.59], [3.12, 4.274, 8.512], [8.546, 5.795, 5.595], [7.997, 2.931, 12.963], [6.828, 9.318, 12.381], [1.636, 7.568, 6.314], [8.221, 7.13, 12.245], [5.764, 4.244, 8.487], [7.227, 2.936, 10.102], [5.98, 2.363, 11.04], [8.265, 1.59, 6.423], [4.21, 8.248, 9.282], [0.535, 6.774, 10.625], [4.638, 3.041, 10.425], [7.734, 10.039, 10.116], [0.289, 7.352, 5.387], [3.415, 0.221, 6.248], [9.942, 5.693, 11.0], [3.027, 8.693, 10.36], [9.588, 9.929, 8.251], [8.312, 4.44, 12.471], [5.657, 0.765, 10.938], [9.471, 9.548, 12.138], [7.849, 1.303, 8.001], [10.303, 8.498, 8.301], [2.657, 5.803, 8.561], [1.561, 5.989, 9.695], [7.112, 9.356, 7.619], [8.732, 4.411, 6.414], [4.313, 8.902, 7.798], [8.168, 8.371, 5.386], [0.922, 1.669, 9.479], [3.107, 1.779, 12.797], [10.438, 8.04, 9.829], [4.19, 2.051, 7.937], [7.878, 3.098, 5.921], [2.523, 1.458, 19.306], [9.123, 1.984, 17.768], [6.531, 3.012, 18.245], [8.653, 3.024, 14.484], [0.542, 3.791, 23.408], [1.625, 2.432, 17.824], [4.043, 3.791, 23.408], [0.543, 9.04, 23.409], [9.295, 1.382, 21.399], [4.084, 0.044, 19.796], [0.435, 5.435, 19.63], [7.543, 9.039, 23.408], [6.235, 9.284, 14.939], [4.844, 1.293, 15.775], [9.332, 0.57, 19.051], [4.044, 9.04, 23.408], [2.307, 6.108, 19.096], [5.794, 9.357, 21.589], [5.792, 1.384, 21.399], [9.294, 9.356, 21.588], [9.937, 10.001, 17.376], [2.831, 0.569, 15.292], [1.139, 0.57, 16.434], [2.292, 7.889, 22.979], [4.04, 6.6, 23.346], [4.149, 2.736, 19.611], [9.294, 2.64, 22.981], [6.311, 6.55, 17.912], [4.044, 5.225, 21.878], [7.545, 3.79, 23.409], [7.546, 6.598, 23.349], [4.045, 1.35, 23.355], [9.183, 5.832, 18.726], [2.293, 4.109, 21.59], [6.836, 0.956, 15.888], [0.803, 3.405, 12.873], [9.294, 4.104, 21.586], [5.794, 2.639, 22.982], [9.294, 7.889, 22.98], [7.465, 0.388, 19.689], [0.543, 6.598, 23.353], [4.045, -0.022, 21.883], [2.288, 6.635, 21.395], [4.8, 9.5, 16.273], [0.544, 1.349, 23.354], [0.639, 2.264, 15.527], [4.019, 9.355, 18.078], [7.818, 2.861, 16.642], [2.295, 1.387, 21.4], [4.75, 4.878, 17.085], [9.531, 8.47, 16.111], [2.293, 2.641, 22.983], [0.65, 0.496, 19.794], [5.97, 8.869, 18.688], [5.749, 4.824, 18.908], [5.795, 4.107, 21.59], [5.794, 6.633, 21.397], [5.678, 1.484, 19.333], [0.003, 7.245, 14.711], [4.02, 5.388, 19.726], [2.298, -0.094, 17.894], [7.545, -0.025, 21.881], [0.543, 5.226, 21.879], [1.995, 5.272, 17.258], [7.57, 5.123, 19.737], [7.544, 1.348, 23.351], [0.545, -0.023, 21.882], [7.419, 8.432, 16.654], [7.546, 5.224, 21.879], [9.297, 6.632, 21.397], [5.793, 7.89, 22.978], [2.295, 9.361, 21.591], [1.669, 3.612, 16.509], [1.329, 8.295, 14.199], [4.571, 4.202, 15.759], [8.303, 7.756, 18.815], [3.285, 0.272, 13.63], [5.01, 0.151, 13.967], [1.048, 6.252, 15.942], [3.39, 3.183, 15.834], [2.905, 7.775, 18.382], [0.586, 9.579, 15.156], [5.508, 7.617, 14.437], [4.045, 6.773, 14.151], [0.689, 4.663, 15.329], [5.783, 3.258, 15.511], [8.288, 8.845, 14.369], [4.607, 1.04, 17.679], [6.963, 7.912, 18.078], [2.482, 7.168, 14.979], [10.342, 6.953, 17.191], [8.592, 4.623, 17.228], [4.348, 5.103, 14.572], [-0.024, 3.402, 14.394]]}, "run_times": ["melt and quench of 2 cells with the learned potential PET-MAD, 64 runs (166 atoms): 2,057 to 5,194 s each on 4 vCPUs (AMD EPYC, Intel Xeon).", "r²SCAN relaxation, 127 runs (166 atoms): 99 to 726 s each on 16 vCPUs (AMD EPYC, Intel Xeon).", "HSE06 single point, 4 runs (166 atoms): 439 to 823 s each on 16 vCPUs (AMD EPYC, Intel Xeon)."]}